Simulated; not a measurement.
{"subject": "A step of wet etching: the Hf–O bond of Hf(OH)₃–OAl(OH)₂(H₂O), attacked in water by HF, with 3 further water molecules", "context": "The cluster is a free molecule that stands for one site of doped or mixed HfO₂, with no lattice to hold it. A metal starts with at most four neighbours here, fewer than it has in many solids, and so may react far more easily than its film. Its levels include its uptake of water, which is taken to be fast, so they aren't like for like with a nonmetal's. It can take up only the case's own few waters, which it shares with any second metal, so it may still have too few. The etchant is met in dilute HF. Clusters and etchants are crossed systematically, so this needn't be a workable etch, and one step's rate isn't a film's etch rate.", "cluster_smiles": "[OH][Al]([OH])(<-[OH2])[O:2][Hf:1]([OH])([OH])[OH]", "etchant_smiles": "[FH:3]", "numbered_atoms": "1 is the centre, 2 leaves it, and 3 or an atom like it attacks. Protons on N, O, S and halogens are free to move, so the names are of the starting forms.", "total_charge": 0, "method": {"search": "A learned potential (OrbMol-v2), with a correction for the solvent that we fitted to DFT, searched at random for the complexes, intermediates and saddles, with protons passing directly or by way of the other molecules. It kept only paths on which the named etchant breaks the named bond, though a water may bind the centre too, and which leave the cluster's other bonds whole. So an attack by another of the molecules, on another bond or on a capping group may be faster. It also left out structures with a further bridge to a metal, which can be much lower. Most of that search ran on a quicker network that we taught to copy the potential, which then refined the lowest. A second search tried more of the waters on each metal, and other ways of sharing them and their protons, at the minima and saddles of the likelier paths, and a third did so again at those that then seemed to decide the barrier. DFT converged those that seemed clearly lower, and ωB97M-V chose among them. B3LYP-D4 binds each of a metal's ligands about 10 kJ/mol more weakly than ωB97M-V. That, and its liking for H₃O⁺, were then allowed for in choosing those forms, the paths and the side wells. All structures are closed shells, so no path by way of radicals, or of the solid's own electrons and holes, was searched.", "structures_and_vibrations": "B3LYP-D4 in PySCF, in a C-PCM continuum of water with SMD's radii (but at least 2 Å for metals), then converged the lowest candidates, followed each saddle downhill to both its ends by relaxations in short steps, and gave the vibrations, by differences of its forces. Its basis is def2-SVP on H to F, and def2-TZVP on heavier atoms without the main groups' f functions, with diffuse functions on N, chalcogens and halogens. Every structure, vibration and energy here is from DFT or beyond. ", "energies": "Final energies are single points by PySCF, in the def2-TZVPD basis with density fitting, in SMD's continuum of water at 25 °C, with SMD18's radii for Br and I and at least 2 Å for each metal. Elements past Kr have def2's scalar-relativistic core potentials, and there is no other relativity, no spin–orbit coupling and no counterpoise correction. The second continuum is C-PCM, with 1.2 times the van der Waals radii (1.32 Å for H, and at least 2.4 Å for metals) and no surface tensions. The values in a vacuum are on the same structures. There most ions with two or more negative charges don't bind their last electrons, which only the basis holds in. CCSD(T) is a composite estimate of its basis limit in a vacuum, with ωB97M-V's solvation energy added: Hartree–Fock in quadruple zeta, MP2's correlation extrapolated from triple and quadruple zeta (both by PySCF), and Psi4's DLPNO-CCSD(T) less its local MP2 in triple zeta, with its normal cut-offs, but for a tight one on pairs and looser ones on triples. The bases are jun-cc-pV(n+d)Z for H, B to F and Al to Cl, cc-pwCVnZ for the d block, and aug-cc-pwCVnZ less its highest diffuse shell for the heavier p block, with core potentials from Cu on. The d block's outer cores and the heavier p block's d shells are correlated, and other cores are frozen. On 14 small reactions of ours, the local approximation was 0.014 eV (0.6% of their mean size) from canonical CCSD(T) on average, and at most 0.04 eV (3%), and bound every complex a little too weakly.", "charges_and_bond_orders": "Charges, Wiberg's bond orders (both in intrinsic atomic orbitals) and frontier levels are ωB97M-V's in SMD. Atoms are numbered by their lines in that point's own structure, and angles are in degrees.", "free_energies": "A free energy adds to each method's energy the zero-point and thermal terms of a rigid rotor and harmonic oscillator, with Grimme's free-rotor entropy for soft modes, at 1 mol/L. Each state is the lowest arrangement that was found for it, with no symmetry number or entropy of conformers, so values are for one bond. Changes of conformer and of hydrogen bonds, the moves of protons away from an intermediate's centre or within the reactants' and products' complexes, and a metal's uptake of water are all taken to be fast.", "barriers_and_rates": "The barrier is the largest rise in free energy along the path, from the separate reactants, their complex, or any intermediate that is reached before that rise's top. B3LYP-D4, with estimated thermal terms, judges which minima off the path are so reached. But where such a minimum seemed deep enough to raise the barrier, and its way in lay within about 30 kJ/mol of that top, ωB97M-V at 25 °C settles it for all methods. Every method's barrier is along the path that is lowest by ωB97M-V, which needn't be its own lowest. Rates are Eyring's, with no tunnelling or recrossing. The continuum is that of pure water at 25 °C at every temperature, which is a rough stand-in for a hot or concentrated bath, and its own entropy is counted in the energy. Bringing molecules together costs a gas's entropy here, so a barrier from the separate reactants probably grows too fast with temperature, by roughly 15 kJ/mol in 100 K, and these rates give no reliable activation energy."}, "known_errors": "These calculations missed their check against measurements, in every method. On 31 measured rates of molecules in water, ωB97M-V's barriers are 13 kJ/mol (17%) off on average, which is over a hundredfold in rate. It orders 49 of 53 clearly different pairs of molecules' rates rightly, but its differences are about as far off as the measured ones are large. Against 19 etch rates of Si, Ge and their compounds, each taken as one site's barrier, it's 27 kJ/mol (30%) off, and orders only 16 of 21 clear pairs rightly, so it doesn't predict selectivities. Its 22 activation energies are 30 kJ/mol (51%) too low on average. No molecule tested an oxidation, fluoride's attack on Si, or any bond of Si or Ge but Si–O, and nothing tested HfO₂, ZrO₂, a low-k film or any III–V compound but AlN. For metals, ωB97M-V's barriers are 15 kJ/mol (29%) too low on average for eight exchanges on dissolved Al and Ga. Against nine etch rates of metals' oxides they are 44 (54%) too low, and order only 8 of 14 clear pairs rightly. In our own tests, three new searches in place of the one, with an earlier and less thorough way of following them up, moved 102 barriers by 4 kJ/mol (6%) on average, 13 of them by over 10, and by at most 26. Converging and vibrating the structures again in a triple-zeta basis on every atom moved 21 smaller cases' barriers by 1.2 kJ/mol (1.4%) on average, and by at most 4. The forces leave out the grid's response. Adding it, on a finer grid, moved 34 structures' free energies by 0.3 kJ/mol on average (0.4% of a typical barrier), and by at most 3.", "separate_reactants": {"about": "The zero of every level is the cluster alone at 1 mol/L, and the etchant together with its waters at 1 mol/L, each in the continuum. Its metal has taken up no more water there, so the other levels include any that it then binds.", "cluster": {"centre": "Hf6", "centre's_charge": 1.89, "centre's_neighbours": [{"atoms": "Hf6–O5", "group": "O(Al), which leaves", "length_ang": 1.938, "bond_order": 1.0, "charge": -0.97, "hydrogen_bonds_accepted": 0}, {"atoms": "Hf6–O7", "group": "OH", "length_ang": 2.0, "bond_order": 0.85, "charge": -0.88, "hydrogen_bonds_accepted": 0, "angle_from_the_leaving_atom": 112}, {"atoms": "Hf6–O8", "group": "OH", "length_ang": 2.037, "bond_order": 0.72, "charge": -0.85, "hydrogen_bonds_accepted": 1, "angle_from_the_leaving_atom": 97}, {"atoms": "Hf6–O9", "group": "OH", "length_ang": 1.994, "bond_order": 0.88, "charge": -0.87, "hydrogen_bonds_accepted": 0, "angle_from_the_leaving_atom": 113}], "highest_filled_eV": -10.752, "lowest_empty_eV": 0.445}, "etchant_with_its_waters": {"molecules": "HF + 3 H₂O", "highest_filled_eV": -11.694}}, "mechanism": "binding first: the metal takes a new group, beside its waters or in place of one, and the bond breaks afterwards", "lowest_path_found": [{"point": "the reactants' complex", "molecules": "AlHfH₁₂O₉⁺ + F⁻ + H₂O", "free_energy_at_25_C_kJ_per_mol": {"ωB97M-V": -82.7, "PBE0-D3(BJ)": -71.4, "r²SCAN-D4": -83.7, "LC-ωPBE-D3(BJ)": -83.3, "ωB97M-V in C-PCM": -108.4}, "energy_without_thermal_terms_by_ωB97M-V_kJ_per_mol": -142.4, "centre": "Hf6", "centre's_charge": 1.77, "centre's_neighbours": [{"atoms": "Hf6–O5", "group": "OH(Al), which leaves", "length_ang": 2.163, "bond_order": 0.47, "charge": -0.88, "hydrogen_bonds_accepted": 0}, {"atoms": "Hf6–O7", "group": "OH", "length_ang": 1.978, "bond_order": 0.94, "charge": -0.82, "hydrogen_bonds_accepted": 0, "angle_from_the_leaving_atom": 161}, {"atoms": "Hf6–O8", "group": "OH₂", "length_ang": 2.134, "bond_order": 0.53, "charge": -0.74, "hydrogen_bonds_accepted": 0, "angle_from_the_leaving_atom": 92}, {"atoms": "Hf6–O9", "group": "OH₂", "length_ang": 2.232, "bond_order": 0.4, "charge": -0.7, "hydrogen_bonds_accepted": 0, "angle_from_the_leaving_atom": 80}, {"atoms": "Hf6–O11", "group": "OH", "length_ang": 1.987, "bond_order": 0.9, "charge": -0.84, "hydrogen_bonds_accepted": 0, "angle_from_the_leaving_atom": 94}, {"atoms": "Hf6–O12", "group": "OH₂", "length_ang": 2.302, "bond_order": 0.33, "charge": -0.72, "hydrogen_bonds_accepted": 0, "angle_from_the_leaving_atom": 80}]}, {"point": "saddle 1", "what": "Between the two ends of its descents, Hf6–F10 forms.", "unstable_mode_per_cm": "114i", "that_mode_mostly_changes": ["Hf6–F10"], "free_energy_at_25_C_kJ_per_mol": {"ωB97M-V": -43.6, "PBE0-D3(BJ)": -27.0, "r²SCAN-D4": -45.2, "LC-ωPBE-D3(BJ)": -39.4, "ωB97M-V in C-PCM": -65.1}, "energy_without_thermal_terms_by_ωB97M-V_kJ_per_mol": -124.2, "centre": "Hf6", "centre's_charge": 1.77, "centre's_neighbours": [{"atoms": "Hf6–O5", "group": "OH(Al), which leaves", "length_ang": 2.179, "bond_order": 0.45, "charge": -0.87, "hydrogen_bonds_accepted": 0}, {"atoms": "Hf6–O7", "group": "OH", "length_ang": 1.985, "bond_order": 0.93, "charge": -0.82, "hydrogen_bonds_accepted": 0, "angle_from_the_leaving_atom": 157}, {"atoms": "Hf6–O8", "group": "OH₂", "length_ang": 2.208, "bond_order": 0.44, "charge": -0.69, "hydrogen_bonds_accepted": 0, "angle_from_the_leaving_atom": 76}, {"atoms": "Hf6–O9", "group": "OH₂", "length_ang": 2.258, "bond_order": 0.37, "charge": -0.71, "hydrogen_bonds_accepted": 0, "angle_from_the_leaving_atom": 116}, {"atoms": "Hf6–F10", "group": "F", "length_ang": 2.819, "bond_order": 0.11, "charge": -0.7, "hydrogen_bonds_accepted": 3, "angle_from_the_leaving_atom": 60}, {"atoms": "Hf6–O11", "group": "OH", "length_ang": 1.991, "bond_order": 0.89, "charge": -0.84, "hydrogen_bonds_accepted": 0, "angle_from_the_leaving_atom": 92}, {"atoms": "Hf6–O12", "group": "OH₂", "length_ang": 2.25, "bond_order": 0.37, "charge": -0.71, "hydrogen_bonds_accepted": 0, "angle_from_the_leaving_atom": 82}]}, {"point": "intermediate 1", "what": "an intermediate with the bond whole, and a new group other than water on the metal", "molecules": "AlHfH₁₀O₈F + 2 H₂O", "free_energy_at_25_C_kJ_per_mol": {"ωB97M-V": -121.5, "PBE0-D3(BJ)": -104.6, "r²SCAN-D4": -116.1, "LC-ωPBE-D3(BJ)": -117.0, "ωB97M-V in C-PCM": -152.1}, "energy_without_thermal_terms_by_ωB97M-V_kJ_per_mol": -194.8, "centre": "Hf6", "centre's_charge": 1.8, "centre's_neighbours": [{"atoms": "Hf6–O5", "group": "OH(Al), which leaves", "length_ang": 2.215, "bond_order": 0.42, "charge": -0.86, "hydrogen_bonds_accepted": 0}, {"atoms": "Hf6–O7", "group": "OH₂", "length_ang": 2.266, "bond_order": 0.36, "charge": -0.73, "hydrogen_bonds_accepted": 0, "angle_from_the_leaving_atom": 79}, {"atoms": "Hf6–O8", "group": "OH", "length_ang": 2.036, "bond_order": 0.76, "charge": -0.84, "hydrogen_bonds_accepted": 1, "angle_from_the_leaving_atom": 162}, {"atoms": "Hf6–O9", "group": "OH₂", "length_ang": 2.234, "bond_order": 0.39, "charge": -0.73, "hydrogen_bonds_accepted": 0, "angle_from_the_leaving_atom": 82}, {"atoms": "Hf6–F10", "group": "F", "length_ang": 1.989, "bond_order": 0.69, "charge": -0.58, "hydrogen_bonds_accepted": 0, "angle_from_the_leaving_atom": 90}, {"atoms": "Hf6–O12", "group": "OH", "length_ang": 1.99, "bond_order": 0.9, "charge": -0.84, "hydrogen_bonds_accepted": 0, "angle_from_the_leaving_atom": 95}]}, {"point": "saddle 2", "what": "Between the two ends of its descents, Hf6–O5 breaks.", "unstable_mode_per_cm": "97i", "that_mode_mostly_changes": ["O5–Hf6"], "free_energy_at_25_C_kJ_per_mol": {"ωB97M-V": -69.7, "PBE0-D3(BJ)": -52.0, "r²SCAN-D4": -69.3, "LC-ωPBE-D3(BJ)": -62.7, "ωB97M-V in C-PCM": -91.2}, "energy_without_thermal_terms_by_ωB97M-V_kJ_per_mol": -154.4, "centre": "Hf6", "centre's_charge": 1.8, "centre's_neighbours": [{"atoms": "Hf6–O5", "group": "OH(Al), which leaves", "length_ang": 2.963, "bond_order": 0.1, "charge": -0.91, "hydrogen_bonds_accepted": 1}, {"atoms": "Hf6–O7", "group": "OH", "length_ang": 1.995, "bond_order": 0.87, "charge": -0.86, "hydrogen_bonds_accepted": 0, "angle_from_the_leaving_atom": 78}, {"atoms": "Hf6–O8", "group": "OH₂", "length_ang": 2.234, "bond_order": 0.39, "charge": -0.72, "hydrogen_bonds_accepted": 0, "angle_from_the_leaving_atom": 78}, {"atoms": "Hf6–O9", "group": "OH₂", "length_ang": 2.289, "bond_order": 0.34, "charge": -0.73, "hydrogen_bonds_accepted": 0, "angle_from_the_leaving_atom": 56}, {"atoms": "Hf6–F10", "group": "F", "length_ang": 2.005, "bond_order": 0.67, "charge": -0.59, "hydrogen_bonds_accepted": 0, "angle_from_the_leaving_atom": 141}, {"atoms": "Hf6–O12", "group": "OH", "length_ang": 2.013, "bond_order": 0.86, "charge": -0.86, "hydrogen_bonds_accepted": 0, "angle_from_the_leaving_atom": 135}, {"atoms": "Hf6–O13", "group": "OH₂", "length_ang": 2.323, "bond_order": 0.32, "charge": -0.71, "hydrogen_bonds_accepted": 0, "angle_from_the_leaving_atom": 66}]}, {"point": "the products' complex", "molecules": "HfH₈O₅F⁺ + AlH₄O₄⁻ + H₂O", "free_energy_at_25_C_kJ_per_mol": {"ωB97M-V": -114.9, "PBE0-D3(BJ)": -101.7, "r²SCAN-D4": -115.0, "LC-ωPBE-D3(BJ)": -113.9, "ωB97M-V in C-PCM": -147.3}, "energy_without_thermal_terms_by_ωB97M-V_kJ_per_mol": -178.5, "centre": "Hf6", "centre's_charge": 1.78, "centre's_neighbours": [{"atoms": "Hf6–O5", "group": "OH(Al), which leaves", "length_ang": 4.261, "bond_order": 0, "charge": -0.93, "hydrogen_bonds_accepted": 1}, {"atoms": "Hf6–O7", "group": "OH", "length_ang": 1.979, "bond_order": 0.92, "charge": -0.84, "hydrogen_bonds_accepted": 0}, {"atoms": "Hf6–O8", "group": "OH₂", "length_ang": 2.216, "bond_order": 0.4, "charge": -0.72, "hydrogen_bonds_accepted": 0}, {"atoms": "Hf6–O9", "group": "OH₂", "length_ang": 2.247, "bond_order": 0.38, "charge": -0.72, "hydrogen_bonds_accepted": 0}, {"atoms": "Hf6–F10", "group": "F", "length_ang": 1.991, "bond_order": 0.68, "charge": -0.58, "hydrogen_bonds_accepted": 0}, {"atoms": "Hf6–O12", "group": "OH", "length_ang": 2.035, "bond_order": 0.76, "charge": -0.85, "hydrogen_bonds_accepted": 1}, {"atoms": "Hf6–O13", "group": "OH₂", "length_ang": 2.216, "bond_order": 0.41, "charge": -0.73, "hydrogen_bonds_accepted": 0}]}], "barrier": {"at_25_C_kJ_per_mol": {"ωB97M-V": 51.7, "PBE0-D3(BJ)": 52.7, "r²SCAN-D4": 46.7, "LC-ωPBE-D3(BJ)": 54.3, "ωB97M-V in C-PCM": 60.9}, "range_over_the_methods_kJ_per_mol": 14.2, "that_range_as_percent_of_ωB97M-V's_barrier": 27, "by_ωB97M-V_it_runs": "from intermediate 1 to saddle 2", "its_parts_by_ωB97M-V_kJ_per_mol": {"energy_in_a_vacuum": 63.6, "the_continuum": -23.3, "zero_point_energy": 5.7, "thermal_enthalpy": -4.7, "minus_T_times_entropy": 10.4}, "the_same_rise_by_the_structures'_B3LYP-D4_kJ_per_mol": 54.4}, "rates": [{"celsius": 25, "barrier_by_ωB97M-V_kJ_per_mol": 51.7, "log10_of_the_rate_per_second_with_1_mol_per_L_of_etchant": {"ωB97M-V": 3.7, "PBE0-D3(BJ)": 3.6, "r²SCAN-D4": 4.6, "LC-ωPBE-D3(BJ)": 3.3, "ωB97M-V in C-PCM": 2.1}}, {"celsius": 80, "barrier_by_ωB97M-V_kJ_per_mol": 53.3, "log10_of_the_rate_per_second_with_1_mol_per_L_of_etchant": {"ωB97M-V": 5.0, "PBE0-D3(BJ)": 4.8, "r²SCAN-D4": 5.7, "LC-ωPBE-D3(BJ)": 4.6, "ωB97M-V in C-PCM": 3.6}}], "other_minima": [{"point": "intermediate 2", "what": "an intermediate with the bond whole, and a new group other than water on the metal", "molecules": "AlHfH₁₀O₈F + 2 H₂O", "free_energy_at_25_C_kJ_per_mol": {"ωB97M-V": -105.0, "PBE0-D3(BJ)": -89.6, "r²SCAN-D4": -101.2, "LC-ωPBE-D3(BJ)": -100.7, "ωB97M-V in C-PCM": -131.3}, "energy_without_thermal_terms_by_ωB97M-V_kJ_per_mol": -175.7, "centre": "Hf6", "centre's_charge": 1.76, "centre's_neighbours": [{"atoms": "Hf6–O5", "group": "O(Al), which leaves", "length_ang": 1.936, "bond_order": 1.03, "charge": -0.94, "hydrogen_bonds_accepted": 0}, {"atoms": "Hf6–O7", "group": "OH₂", "length_ang": 2.239, "bond_order": 0.38, "charge": -0.73, "hydrogen_bonds_accepted": 0, "angle_from_the_leaving_atom": 87}, {"atoms": "Hf6–O8", "group": "OH", "length_ang": 2.015, "bond_order": 0.82, "charge": -0.88, "hydrogen_bonds_accepted": 0, "angle_from_the_leaving_atom": 104}, {"atoms": "Hf6–O9", "group": "OH₂", "length_ang": 2.315, "bond_order": 0.31, "charge": -0.71, "hydrogen_bonds_accepted": 0, "angle_from_the_leaving_atom": 161}, {"atoms": "Hf6–F10", "group": "F", "length_ang": 2.0, "bond_order": 0.67, "charge": -0.59, "hydrogen_bonds_accepted": 0, "angle_from_the_leaving_atom": 103}, {"atoms": "Hf6–O12", "group": "OH₂", "length_ang": 2.269, "bond_order": 0.35, "charge": -0.72, "hydrogen_bonds_accepted": 0, "angle_from_the_leaving_atom": 90}]}], "ways_into_side_wells": [{"from": "intermediate 1", "to": "intermediate 2", "point": "saddle 3", "what": "Between the two ends of its descents, H21 moves from O5 to O13, H22 moves from O11 to O1 and H27 moves from O13 to O11.", "unstable_mode_per_cm": "574i", "that_mode_mostly_changes": ["O13–H27", "O11–H27"], "free_energy_at_25_C_kJ_per_mol": {"ωB97M-V": -79.8, "PBE0-D3(BJ)": -73.9, "r²SCAN-D4": -91.2, "LC-ωPBE-D3(BJ)": -81.7, "ωB97M-V in C-PCM": -110.1}, "energy_without_thermal_terms_by_ωB97M-V_kJ_per_mol": -143.1, "centre": "Hf6", "centre's_charge": 1.74, "centre's_neighbours": [{"atoms": "Hf6–O5", "group": "O(Al), which leaves", "length_ang": 2.032, "bond_order": 0.73, "charge": -0.99, "hydrogen_bonds_accepted": 1}, {"atoms": "Hf6–O7", "group": "OH", "length_ang": 2.027, "bond_order": 0.8, "charge": -0.89, "hydrogen_bonds_accepted": 0, "angle_from_the_leaving_atom": 99}, {"atoms": "Hf6–O8", "group": "OH", "length_ang": 2.016, "bond_order": 0.83, "charge": -0.88, "hydrogen_bonds_accepted": 0, "angle_from_the_leaving_atom": 99}, {"atoms": "Hf6–O9", "group": "OH₂", "length_ang": 2.31, "bond_order": 0.32, "charge": -0.72, "hydrogen_bonds_accepted": 0, "angle_from_the_leaving_atom": 82}, {"atoms": "Hf6–F10", "group": "F", "length_ang": 2.031, "bond_order": 0.61, "charge": -0.61, "hydrogen_bonds_accepted": 0, "angle_from_the_leaving_atom": 157}, {"atoms": "Hf6–O12", "group": "OH₂", "length_ang": 2.328, "bond_order": 0.3, "charge": -0.72, "hydrogen_bonds_accepted": 0, "angle_from_the_leaving_atom": 83}], "other_changing_bonds": [{"atoms": "O1–H22", "length_ang": 1.471, "bond_order": 0.21}, {"atoms": "O5–H21", "length_ang": 1.502, "bond_order": 0.19}, {"atoms": "O11–H22", "length_ang": 1.046, "bond_order": 0.62}, {"atoms": "O11–H27", "length_ang": 1.169, "bond_order": 0.46}, {"atoms": "O13–H21", "length_ang": 1.041, "bond_order": 0.64}, {"atoms": "O13–H27", "length_ang": 1.251, "bond_order": 0.38}]}], "net_reaction": {"about": "That bond's reaction with the neutral reagent, between separate molecules in the continuum with no explicit water, each at 1 mol/L but for water, which is pure. Against eight measured equilibria, ωB97M-V's net reactions are 28 kJ/mol (109%) too favourable for the four in which HF replaces a borate's OH, and 6 (47%) off on average for the rest. Against the NBS tables (Wagman et al., J. Phys. Chem. Ref. Data 11, Suppl. 2, 1982), ωB97M-V in SMD hydrates a lone HF 14 kJ/mol (43%) too weakly, and a water 4 kJ/mol (16%) too strongly, which by itself makes the side with HF too high.", "smiles": "F + [OH][Al]([OH])(<-[OH2])[O][Hf]([OH])([OH])[OH] >> [OH][Al]([OH])([OH])<-[OH2] + [OH][Hf]([OH])([OH])[F]", "free_energy_at_25_C_kJ_per_mol": {"ωB97M-V": -42.3, "PBE0-D3(BJ)": -37.2, "r²SCAN-D4": -40.4, "LC-ωPBE-D3(BJ)": -43.0, "CCSD(T)": -36.8, "ωB97M-V in C-PCM": -32.0}, "energy_without_thermal_terms_by_ωB97M-V_kJ_per_mol": -20.5}, "other_saddles_or_held_points": {"about": "These are the structures' own B3LYP-D4 energies, with no thermal terms, above the reactants' complex. None is on the paths above.", "list": [{"between": ["the products' complex", "an intermediate with the bond whole, and a new group other than water on the metal"], "is_a_saddle": true, "energy_kJ_per_mol": 12.5, "changing_bonds_ang": ["O–Hf 3.14"]}, {"between": ["intermediate 1", "an intermediate with the bond whole, and a new group other than water on the metal"], "is_a_saddle": true, "energy_kJ_per_mol": 19.6, "changing_bonds_ang": ["O–Hf 2.59", "O–H 1.26", "O–H 1.50", "O–H 1.04", "O–H 1.17"]}, {"between": ["the reactants' complex", "intermediate 2"], "is_a_saddle": true, "energy_kJ_per_mol": 37.9, "changing_bonds_ang": ["Hf–F 2.86"]}]}, "starts_in_the_search": 9668, "series": ["Hf(OH)₃ bound to a metal through O, in which what changes is the group that leaves", "Hf(OH)₃–OAl(OH)₂(H₂O) with each etchant"], "structures_ang": {"the separate cluster": ["O 2.698 0.356 -1.581", "Al 1.727 -0.053 -0.193", "O 2.852 -0.376 1.098", "O 0.810 -1.656 -0.574", "O 0.384 1.002 0.155", "Hf -1.538 0.841 0.334", "O -2.172 1.316 2.171", "O -1.667 -1.161 -0.019", "O -2.551 1.941 -0.985", "H 2.243 0.613 -2.394", "H 2.494 -0.584 1.971", "H 1.171 -2.514 -0.299", "H -0.192 -1.636 -0.383", "H -1.669 1.182 2.987", "H -2.398 -1.590 -0.488", "H -2.192 2.319 -1.800"], "the reactants' complex": ["O -1.862 1.206 1.702", "Al -1.860 -0.482 1.175", "O -3.372 -1.192 0.689", "O -1.082 -1.459 2.436", "O -0.652 -0.407 -0.163", "Hf 1.440 0.139 -0.176", "O 3.206 0.784 0.439", "O 1.149 1.501 -1.793", "O 1.367 -1.094 1.684", "F 0.091 0.816 -3.782", "O 1.961 -1.326 -1.413", "O 0.582 1.870 1.076", "O -1.512 -0.902 -2.632", "H -2.231 1.430 2.568", "H -3.900 -0.741 0.016", "H -1.329 -2.391 2.509", "H -0.993 -0.627 -1.080", "H 1.954 -0.849 2.416", "H 0.647 1.190 -2.763", "H 0.452 -1.316 2.075", "H 3.650 1.196 1.190", "H -1.268 -1.797 -2.912", "H 2.830 -1.572 -1.758", "H 1.111 2.170 1.831", "H -0.365 1.733 1.407", "H -0.920 -0.294 -3.150", "H 0.904 2.417 -1.592"], "saddle 1": ["O -0.509 1.252 -3.567", "Al -0.168 1.398 -1.860", "O -1.555 2.154 -1.059", "O 1.389 2.129 -1.488", "O -0.121 -0.176 -0.986", "Hf -0.740 -1.133 0.870", "O -1.768 -1.356 2.553", "O -2.385 0.269 0.420", "O 0.805 -2.442 1.868", "F 1.752 -1.757 -0.292", "O -1.379 -2.749 -0.102", "O 0.511 0.517 1.750", "O 2.703 0.664 0.368", "H 0.226 1.052 -4.162", "H -2.181 2.671 -1.585", "H 1.783 2.759 -2.106", "H 0.706 -0.701 -1.116", "H 1.210 -2.100 2.682", "H -2.169 1.090 -0.161", "H 1.484 -2.360 1.131", "H -2.462 -0.833 2.976", "H 2.536 -0.261 0.064", "H -1.099 -3.043 -0.979", "H 1.412 0.661 1.299", "H 0.659 0.516 2.709", "H 2.340 1.233 -0.361", "H -2.981 0.545 1.133"], "intermediate 1": ["O -2.323 -2.135 -3.085", "Al -1.368 -1.551 -1.754", "O -1.866 -1.973 -0.112", "O 0.333 -1.993 -1.938", "O -1.400 0.261 -1.627", "Hf -0.262 1.616 -0.295", "O -1.160 0.178 1.208", "O 0.765 2.332 1.311", "O 1.308 0.047 -0.547", "F -1.868 2.777 -0.121", "O 2.431 -0.965 1.656", "O 0.541 2.673 -1.777", "O 0.692 0.457 3.201", "H -3.283 -2.023 -3.052", "H -1.663 -2.856 0.225", "H 0.694 -2.083 -2.831", "H 1.758 -0.314 0.271", "H -1.430 -0.723 0.848", "H 1.547 2.893 1.217", "H 1.063 -0.747 -1.111", "H 0.791 1.291 2.664", "H 1.910 -0.515 2.363", "H -1.846 0.734 -2.346", "H -0.639 0.058 2.035", "H 1.323 2.513 -2.321", "H 0.606 0.721 4.128", "H 3.346 -0.675 1.789"], "saddle 2": ["O -0.936 -3.413 1.517", "Al -0.609 -2.035 0.491", "O -1.657 -2.097 -0.931", "O 1.072 -1.925 -0.103", "O -0.797 -0.459 1.297", "Hf 0.805 1.829 0.309", "O 0.339 2.420 2.156", "O 0.971 0.390 -1.392", "O -1.436 1.582 -0.087", "F 2.701 2.473 0.210", "O -1.476 0.113 -2.402", "O 0.402 3.475 -0.780", "O 2.062 0.118 1.252", "H -0.475 -3.471 2.364", "H -2.579 -2.354 -0.789", "H 1.526 -2.710 -0.438", "H 0.152 0.343 -1.959", "H 0.253 1.861 2.940", "H 1.113 -0.551 -1.081", "H -1.549 0.765 0.479", "H -1.637 1.278 -1.002", "H 1.847 -0.773 0.852", "H -1.624 -0.764 -1.940", "H -1.815 0.028 -3.305", "H 1.123 4.054 -1.063", "H 3.017 0.250 1.145", "H -0.795 -0.427 2.263"], "the products' complex": ["O -1.121 -2.129 -0.673", "Al -0.613 -2.446 0.996", "O 1.069 -1.875 1.078", "O -0.857 -4.090 1.542", "O -1.552 -1.346 2.020", "Hf -0.108 2.004 -0.183", "O 0.336 3.384 1.165", "O 1.203 0.662 0.996", "O -1.725 0.998 1.011", "F -1.664 2.965 -0.972", "O 1.832 0.342 -3.095", "O 1.271 2.507 -1.593", "O -0.319 0.193 -1.443", "H -2.023 -2.354 -0.939", "H 1.737 -2.313 0.532", "H -0.392 -4.800 1.080", "H 1.175 -0.370 1.006", "H 0.951 3.550 1.890", "H 1.495 0.954 1.873", "H -1.652 0.071 1.446", "H -2.651 1.123 0.754", "H -0.672 -0.718 -1.149", "H 1.636 0.487 -4.033", "H 1.782 1.239 -2.673", "H 1.866 3.263 -1.491", "H 0.390 0.045 -2.119", "H -1.394 -1.346 2.974"], "intermediate 2": ["O -1.122 1.961 0.691", "Al 0.223 1.767 1.855", "O 0.896 3.318 2.344", "O -0.315 0.931 3.326", "O 1.341 0.684 1.053", "Hf 1.520 -0.432 -0.520", "O -0.223 0.692 -1.364", "O 2.831 0.575 -1.671", "O 0.990 -1.821 -2.295", "F 2.850 -1.808 0.062", "O -1.555 -1.150 -2.934", "O -0.100 -1.802 0.286", "O -1.203 -1.468 2.629", "H -1.554 2.822 0.615", "H 1.176 3.922 1.644", "H -0.900 1.409 3.929", "H 0.073 -1.702 -2.655", "H -0.701 1.228 -0.645", "H 2.898 1.538 -1.727", "H 1.593 -1.799 -3.054", "H -2.167 -1.416 2.545", "H -2.269 -1.701 -2.574", "H -0.914 -0.558 2.942", "H -0.878 0.181 -1.889", "H -0.135 -2.743 0.062", "H -0.535 -1.681 1.191", "H -1.820 -0.948 -3.846"], "saddle 3": ["O 1.655 -2.241 -0.125", "Al 1.217 -0.674 0.583", "O 2.389 0.621 0.254", "O 1.048 -0.765 2.354", "O -0.284 -0.094 -0.106", "Hf -1.398 1.562 0.276", "O -1.604 2.237 -1.624", "O -3.222 0.713 0.397", "O -0.872 1.035 2.462", "F -1.929 3.276 1.227", "O 0.575 -3.010 -2.257", "O 0.680 2.613 0.297", "O -1.093 -1.265 -2.211", "H 2.517 -2.625 0.089", "H 3.193 0.664 0.789", "H 0.783 -1.612 2.739", "H -0.142 0.346 2.569", "H -0.889 2.683 -2.098", "H -3.426 -0.191 0.121", "H -0.686 1.755 3.084", "H -0.786 -0.747 -1.362", "H 1.074 -2.766 -1.370", "H 0.159 -3.879 -2.128", "H 0.853 3.257 1.001", "H 1.445 1.955 0.305", "H -0.996 -0.653 -2.958", "H -0.261 -2.194 -2.306"]}, "run_times": ["search by a learned potential (OrbMol-v2) plus a model of solvation (27 atoms): 842 s on 32 vCPUs (AMD EPYC).", "convergence of saddles, with the descents to their ends, by B3LYP-D4 in C-PCM water, in PySCF, 7 runs (27 atoms): 553 to 1,103 s each on 16 vCPUs (AMD EPYC, Intel Xeon).", "relaxation of the lowest candidates by B3LYP-D4 in C-PCM water, in PySCF, 6 runs (27 atoms): 78 to 614 s each on 16 vCPUs (AMD EPYC).", "search by a learned potential (OrbMol-v2) plus a model of solvation, 5 runs (11 to 27 atoms): 125 to 1,705 s each on 16 vCPUs (AMD EPYC, Intel Xeon).", "vibrations by B3LYP-D4 in C-PCM water, in PySCF, 7 runs (27 atoms): 544 to 846 s each on 32 vCPUs (AMD EPYC, Intel Xeon).", "def2-TZVPD single points in PySCF, in four functionals in SMD water, and in ωB97M-V also in C-PCM and a vacuum, 10 runs (27 atoms): 625 to 977 s each on 8 vCPUs (AMD EPYC, Intel Xeon).", "relaxation of the lowest candidates by B3LYP-D4 in C-PCM water, in PySCF (16 atoms): 334 s on 8 vCPUs (AMD EPYC).", "vibrations by B3LYP-D4 in C-PCM water, in PySCF (16 atoms): 276 s on 16 vCPUs (Intel Xeon).", "relaxation of the lowest candidates by B3LYP-D4 in C-PCM water, in PySCF, 8 runs (2 to 11 atoms): 12 to 145 s each on 4 vCPUs (AMD EPYC, Intel Xeon).", "vibrations by B3LYP-D4 in C-PCM water, in PySCF, 5 runs (2 to 11 atoms): 7 to 184 s each on 4 vCPUs (AMD EPYC, Intel Xeon).", "def2-TZVPD single points in PySCF, in four functionals in SMD water, and in ωB97M-V also in C-PCM and a vacuum, 6 runs (2 to 16 atoms): 11 to 595 s each on 4 vCPUs (AMD EPYC, Intel Xeon).", "search by a learned potential (OrbMol-v2) plus a model of solvation, 3 runs (2 to 10 atoms): 11 to 249 s each on 4 vCPUs (AMD EPYC)."]}